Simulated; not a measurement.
{"step": "cyclo[CH(O)CHCHCHCHCH]* → C6H6* + O*", "abbreviations": {"C6H6": "benzene, C6H6"}, "face": "Mo(321)", "about": "Part of a network of reactions for the thermal atomic layer deposition of Mo on itself. The slab was cut from the crystal at rev-vdW-DF2's lattice (a = 3.149 Å), and is 8.2 Å thick, with its lowest 45% of atoms held. It has narrow (110) terraces, between close-packed steps. In rev-vdW-DF2's tests of this slab with Cl, CO and an adatom, a finer k-mesh than the energies' moved an energy of adsorption by up to 0.02 eV (0.9%), a wider cell (where the site was the same) by 0.010 eV (0.5%), and more held layers by 0.007 eV (0.4%), where the percentages are of those energies' mean size.", "method": "Plane-wave PAW DFT in our DFT code. rev-vdW-DF2 made the structures and vibrations, from starts that learned potentials proposed, and r²SCAN+rVV10, optB88-vdW and RPBE are single points on those structures. optB88-vdW is close kin to rev-vdW-DF2, so their agreement shows little, and RPBE has no dispersion, so it binds large fragments too weakly. A star marks what is adsorbed. Each fragment is alone in its cell on a clean face, where a film that grows is crowded and rough. Energies are electronic, with no zero-point energy unless they say so. The slab is Mo66, with its lowest 30 atoms held, in a cell of 1.11 nm² by 25 Å, with a dipole correction. Its k-mesh is 2×2 shifted for structures and 3×3 for energies, which are extrapolated from a Gaussian smearing of 0.2 eV. Each energy had a search for lower electronic states. rev-vdW-DF2's also tested for a magnet, and the other methods have spin only where it found one. Wavenumbers are with the slab held still, so by the reduced mass the stretch of a bond to one of its atoms is too low, by up to about half where that atom is much the lighter. Reactants and products are each at their lowest found, and apart, from runs that aren't among those timed here. Atoms count as bonded within 1.22 times the sum of their covalent radii plus 0.1 Å, and hollows of different stacking aren't told apart.", "search": "The learned potential PET-MAD began 18 scans and 40 guesses with the bonds half made, and refined the lowest, which it also tried at 24 other places. Another learned potential climbed from 32 copies of the lowest tops. DFT tried 4 of the lowest paths, and a lower one may exist. Moves between sites and conformers are taken to be faster than the step. One calculator jumped between all these structures, which is the likely cause of any warning on its trajectory's energy.", "known_errors": ["Against 15 barriers of small molecules on Ru, Rh, Ir and NiAl, derived from measurements (three are those of functionals that match molecular beams, one of them RPBE), the mean absolute error was 0.41 eV (46% of the mean size) in rev-vdW-DF2, 0.50 (55%) in r²SCAN+rVV10, 0.35 (39%) in optB88-vdW and 0.16 (18%) in RPBE. On average rev-vdW-DF2 put the 7 from the gas 0.56 eV (77%) too low, the 5 splittings on the surface 0.29 eV (31%) too low and the 3 recombinations 0.28 eV (22%) too high. In rev-vdW-DF2, 29 differences between them of over 0.2 eV (0.87 on average) were 58% off, and 86% had the right sign. So rev-vdW-DF2 missed our pass mark (0.2 eV and 25%, with differences under 50% off and 85% right in sign). RPBE met it. Trends between faces are barely tested. No measured case had a halogen, a precursor or a large ligand, or was on Mo or a silicide.", "A random 162 steps were searched again on PET-MAD alone, about three times as hard and from another seed. In rev-vdW-DF2 its top was over 0.1 eV lower (about 14% of a typical barrier) in 24, and that much higher in 11. Only 10 of the lower ones were converged saddles that lead to the products, and those were at most 0.5 eV lower.", "As a test of the program alone, VASP made r²SCAN+rVV10 single points on the same structures for 1099 steps of smaller fragments without spin. Its barriers differed from our DFT code's by a mean 0.004 eV (0.6% of their mean size), and by at most 0.03."], "outcome": "The top is a saddle that was converged on DFT's forces, with a negative curvature along its mode. DFT relaxations from its two sides gave the structures before and after it. Those could stop at 0.05 eV/Å, so either may be a shelf and no true minimum.", "top_above_the_reactants_eV": {"rev-vdW-DF2": 0.19, "r²SCAN+rVV10": 0.25, "optB88-vdW": 0.18, "RPBE": 0.2, "range": "0.07 eV, 34% of their mean size (0.07 eV without RPBE)"}, "reaction_energy_eV": {"rev-vdW-DF2": -1.57, "r²SCAN+rVV10": -1.66, "optB88-vdW": -1.56, "RPBE": -1.52, "range": "0.14 eV, 9% of their mean size (0.10 eV without RPBE)", "signs": "agree"}, "rates": {"about": "By transition-state theory, at kT/h over the highest in free energy of the top and the two sides, with no tunnelling, diffusion or count of equivalent paths. Where two fragments meet, a constant is per site, and is to be multiplied by both coverages. The adsorbate's atoms vibrate harmonically on a rigid slab, with imaginary modes and those under 50 cm⁻¹ raised to that, which understates the entropy of what is loosely bound.", "°C": [200, 300, 400], "forward": {"rev-vdW-DF2_zero_point_change_to_the_top_eV": -0.05, "rev-vdW-DF2_prefactor_over_the_top_at_300_°C_per_s": "2.4e+13", "log10_rate_constant_per_s": {"rev-vdW-DF2": [11.7, 12.1, 12.3], "r²SCAN+rVV10": [11.1, 11.6, 11.9], "optB88-vdW": [11.9, 12.2, 12.5], "RPBE": [11.7, 12.0, 12.3], "range": [0.8, 0.6, 0.6], "range_without_RPBE": [0.8, 0.6, 0.6]}}, "backward": {"rev-vdW-DF2_zero_point_change_to_the_top_eV": 0.0, "rev-vdW-DF2_prefactor_over_the_top_at_300_°C_per_s": "9.1e+12", "log10_rate_constant_per_s": {"rev-vdW-DF2": [-5.9, -2.6, -0.3], "r²SCAN+rVV10": [-7.5, -3.9, -1.4], "optB88-vdW": [-5.6, -2.4, -0.1], "RPBE": [-5.4, -2.2, 0.1], "range": [2.1, 1.7, 1.5], "range_without_RPBE": [1.9, 1.5, 1.3]}}}, "in_rev-vdW-DF2": {"apart": {"cyclo[CH(O)CHCHCHCHCH]*": "O to 2 Mo; C to 1 Mo (×3); C to 2 Mo (×3)", "C6H6*": "C to 2 Mo (×4); C to 1 Mo (×2)", "O*": "O to 3 Mo"}, "along_the_path": {"before": {"eV_against_the_top_on_the_structures_mesh": -0.18, "parting_O1–C2_Å": 1.48, "bonded": "O to 2 Mo; C to 1 Mo (×5); C to 2 Mo"}, "top": {"eV_against_the_top_on_the_structures_mesh": 0.0, "parting_O1–C2_Å": 1.79, "bonded": "O to 2 Mo; C to 1 Mo (×4); C to 2 Mo (×2)"}, "after": {"eV_against_the_top_on_the_structures_mesh": -1.72, "parting_O1–C2_Å": 2.89, "bonded": "O to 2 Mo; C to 2 Mo (×4); C to 1 Mo (×2)"}}, "at_the_top": {"bonds_to_the_slab_Å": {"O1–Mo(s)": [2.01, 2.05], "C2–Mo(s)": [2.46], "C4–Mo(s)": [2.42], "C6–Mo(s)": [2.3], "C8–Mo(s)": [2.6, 2.65], "C10–Mo(s)": [2.19], "C12–Mo(s)": [2.4, 2.46]}, "own_bonds_Å": {"C2–C4": 1.47, "C4–C6": 1.44, "C6–C8": 1.44, "C8–C10": 1.44, "C2–C12": 1.5, "C10–C12": 1.47}, "bader_charge_e": -1.57, "bader_charges_e": {"O1": -0.97, "C2": 0.14, "C4": -0.2, "C6": -0.17, "C8": -0.18, "C10": -0.2, "C12": -0.26}, "work_function_eV": {"clean": 4.45, "with_it": 3.94}, "d_band_centre_of_the_bonded_atoms_when_clean_eV": -0.17, "largest_move_of_a_slab_atom_Å": 0.14, "wavenumbers_cm-1": "440i 71 113 178 210 255 275 330 447 462 517 518 543 610 667 687 779 810 842 887 906 922 979 1063 1070 1099 1107 1220 1263 1313 1337 1367 1383 2938 2986 2996 3030 3035 3052", "structure_Å": "O1 0.00 0.00 1.60; C2 0.31 -1.63 2.26; H3 -0.02 -1.28 3.25; C4 -0.55 -2.63 1.60; H5 -1.63 -2.54 1.81; C6 -0.05 -3.97 1.48; H7 -0.75 -4.81 1.52; C8 1.36 -4.24 1.63; H9 1.65 -5.30 1.76; C10 2.26 -3.24 2.13; H11 3.09 -3.52 2.79; C12 1.78 -1.85 2.11; H13 2.38 -1.14 2.69; Mo(s) 1.06 -0.83 0.06; Mo(s) -1.00 0.94 0.13; Mo(s) -0.02 -3.20 -0.69; Mo(s) 1.99 -5.15 -0.72; Mo(s) 2.90 -2.73 0.10"}}, "run_times": ["a search for a fragment's poses with the learned potential PET-MAD (79 atoms): 1,094 s on 16 vCPUs (Intel Xeon).", "a search for a step's saddles with the learned potential PET-MAD (79 atoms): 579 s on 16 vCPUs (AMD EPYC).", "rev-vdW-DF2 search for a saddle and its ends in our DFT code, with the learned potential PET-MAD choosing the steps, 2 runs (79 atoms): 686 to 1,268 s each on 16 vCPUs (AMD EPYC, Intel Xeon).", "rev-vdW-DF2 relaxation of a slab in our DFT code (66 atoms): 29 s on 16 vCPUs (AMD EPYC).", "rev-vdW-DF2 single point on a slab in our DFT code, with a search for lower electronic states, 3 runs (66 to 79 atoms): 16 to 358 s each on 16 vCPUs (AMD EPYC).", "r²SCAN+rVV10 single point on a slab in our DFT code, with a search for lower electronic states, 2 runs (66 to 79 atoms): 117 to 150 s each on 16 vCPUs (AMD EPYC).", "optB88-vdW single point on a slab in our DFT code, with a search for lower electronic states, 2 runs (66 to 79 atoms): 36 to 89 s each on 16 vCPUs (AMD EPYC).", "RPBE single point on a slab in our DFT code, with a search for lower electronic states, 2 runs (66 to 79 atoms): 34 to 137 s each on 16 vCPUs (AMD EPYC, Intel Xeon).", "searches for saddles and their ends with a learned potential, and not DFT (79 atoms): 24 s on one shared H100.", "rev-vdW-DF2 force constants of an adsorbate by finite differences in our DFT code, 3 runs (79 atoms): 411 to 1,417 s each on 16 vCPUs (AMD EPYC, Intel Xeon)."]}